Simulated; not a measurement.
{"formula": "Fe4NiGe2", "space_group": "R-3m", "property": "magnetic moments under pressure", "method": {"name": "r²SCAN, from cells of slightly less and more volume with the shape and atoms relaxed, at 0 K", "program": "dft", "known_error": "In our tests of r²SCAN on three strongly magnetic metals, the net moment's fall with pressure was within 12% of the measured one in two of them, but three times too small in YFe₂, and in 29 crystals whose d ln m/d ln V was 1 or more, another meta-GGA found no magnetic order in half, and typically differed by a factor of two in the rest."}, "notes": ["The remaining notes are on the crystal's structure and ground state.", "r²SCAN puts the magnetic metals Cr, Fe and Co too low in energy beside many of their compounds, so one that has been made can seem unstable, most of all where that element is among its competing phases.", "r²SCAN can give a metal moments that are too large, or that the real one lacks, and can choose the wrong order."], "structure": {"cell": {"a": 4.041, "c": 18.087}, "sites": [["Fe", "6c", 0, 0, 0.1389], ["Fe", "6c", 0, 0, 0.4298], ["Ni", "3a", 0, 0, 0], ["Ge", "6c", 0, 0, 0.2758]], "relaxed_in": "r²SCAN", "starting_structure": "a calculated one from the Alexandria database"}, "values": {"log_moment_slope_with_log_volume": 0.53, "hydrostatic_bulk_modulus_GPa": 151}, "ground_state": {"method": "r²SCAN", "program": "dft", "energy_above_hull_meV_per_atom": 66, "magnetic_order": "ferromagnetic"}, "notes_on_the_results": {"notes": ["With 2% less and more volume (steps of 0.02 in ln V), and the shape and atoms relaxed, in the same magnetic order, the pressure changes by +3.15 and −2.89 GPa, which is a bulk modulus of 151 GPa. Each 1% of volume changes a by 0.26% and c by 0.47%.", "The integral of the spin density's size, which is 1.64 μB per atom, changes by −1.08% when squeezed and by +1.03% when stretched, so d ln m/d ln V is 0.53. The net moment changes by −0.103 and +0.097 μB per formula unit."]}, "run_times": {"this_property": ["r²SCAN relaxation in a fixed cell, 5 runs (7 atoms, 1,323 k-points, spin-polarised): from 21 s (4 steps) to 49 s (3 steps) on 16 vCPUs, summing to 2.7 min."]}}